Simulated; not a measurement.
{"formula": "LaCu5", "space_group": "P6/mmm", "property": "surface energy and work function", "of": {"face": "(0 0 0 1)", "terminations": ["3 Cu, with LaCu2 at 2.03 Å beneath it as cut", "LaCu2, with 3 Cu at 2.03 Å beneath it as cut"]}, "method": {"name": "r²SCAN on a slab", "program": "dft", "known_error": "In our r²SCAN tests, work functions were 0.2 eV too low on average and up to 0.7 (37 faces of 16 crystals), and five elements' mean surface energies within 21% of measurement; compounds' are untested."}, "notes": ["The surface stress is rough: in our test on one face of a metal, it went from 0.8 to 1.9 N/m with the mesh and the thickness.", "The cut breaks 26.1 Cu–Cu (2.51 Å) and 26.1 La–Cu (3.28 Å) bonds per nm², for the two new faces together.", "The slab's two sides differ, so its energy and stress are their means, and any pair of numbers is in the order of the terminations.", "The slab is bare and stoichiometric. A learned potential (PET-OMat) chose its cut and starting positions, from which r²SCAN relaxed it, with its middle held. A reconstruction may have been missed, and no other thickness was tried."], "caution": "The crystal's structure or ground state is in some doubt; see the notes after the results.", "structure": {"cell": {"a": 5.156, "c": 4.052}, "sites": [["La", "1a", 0, 0, 0], ["Cu", "2c", "1/3", "2/3", 0], ["Cu", "3g", 0.5, 0, 0.5]], "relaxed_in": "r²SCAN", "starting_structure": "a calculated one from the Materials Project", "slab": {"atoms": 24, "thickness_A": 16.2, "surface_cell": {"a": 5.16, "b": 5.16, "gamma": 120.0}}}, "values": {"mean_surface_energy_J_per_m2": 1.35, "work_function_eV": [4.59, 3.14], "mean_tensile_surface_stress_averaged_over_directions_N_per_m": 1.7, "outer_atoms_move_out_from_slab_middle_A": [{"Cu": -0.08}, {"La": 0.22, "Cu": -0.08}]}, "ground_state": {"method": "r²SCAN", "program": "dft", "energy_above_hull_meV_per_atom": 0, "magnetic_order": "none"}, "notes_on_the_results": {"notes": ["The remaining notes are on the crystal's structure and ground state.", "Learned potentials relaxed some other structures of this formula and put them higher, and DFT didn't calculate them, so one may still be lower."]}, "run_times": {"this_property": ["The learned potential PET-OMat, first guess at the structure, which DFT may not use (6 atoms): 8 s on 4 vCPUs (AMD EPYC).", "The learned potential PET-OMat, screening and relaxations of candidate slabs, 3 runs (at most 112 atoms): from 50 s (1 face) to 3.0 min (12 faces) on 16 vCPUs, summing to 4.7 min.", "r²SCAN relaxation in a fixed cell, 5 runs (cell with vacuum, 4 steps): from 19 s (24 atoms, 49 k-points) to 3.8 min (60 atoms, 24 k-points) on 16 vCPUs (AMD EPYC), summing to 8.0 min.", "r²SCAN single point, 6 runs: from 24 s (24 atoms, 121 k-points, cell with vacuum) to 5.9 min (60 atoms, 54 k-points, cell with vacuum) on 16 vCPUs (AMD EPYC), summing to 13 min.", "r²SCAN single point, 3 runs (6 atoms): from 16 s (1,936 k-points) to 56 s (2,310 k-points) on 4 vCPUs (AMD EPYC), summing to 1.8 min.", "Together these used 6.9 vCPU-hours.", "These runs were for 5 cuts of its faces together."]}}